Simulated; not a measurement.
{"material": "amorphous Sc₀.₉La₀.₁O₀.₉₁N₀.₃₉ on GaN", "family": "amorphous insulators on GaN and silicon carbide", "design": {"channel": "GaN", "host": "Sc", "guest": "La", "share": 0.1, "nitrogen": 0.3}, "what": "band alignment of amorphous Sc₀.₉La₀.₁O₀.₉₁N₀.₃₉ on GaN(0001)", "method": "The line-up is the mean of 10 stacks in r²SCAN, and the insulator's edges are the median of 6 vibrating cells in dielectric-dependent PBE0. All were quenched with the learned potential PET-MAD. The channel's edges are HSE06's, with spin–orbit coupling. The code is our DFT code, but for the channel's lattice and spin–orbit shift and the permittivity, which are VASP's. The interfaces are abrupt, with no interlayer. A stack has a gap if r²SCAN gives it over 0.3 eV at its one k-point. The others are averaged in, and the barriers are unsound if they are the majority. The optical permittivity is from r²SCAN in VASP.", "check_against_measurements": {"summary": "Barriers for holes were compared with 18 photoemission values from three groups, mostly of simple oxides on GaN. A change of insulator within one group's values was 0.63 eV off, against 1.03 eV for predicting no change, but among the metal oxides alone it was hardly better than predicting no change. Barriers for electrons failed the same check (1.6 eV off, no better than no change), and oxynitrides, the interface's own dipole and the other properties are unchecked.", "properties": {"barrier for holes": {"bar": "missed, with an error in a change of 0.63 eV, where 0.5 was allowed and predicting no change gives 1.03", "least_change_taken_as_resolved": "0.65 eV"}}, "failed": {"barrier for electrons": "an error in a change of 1.63 eV, against a bar of 0.50 and 1.60 for predicting no change"}}, "known_limit": "Against 12 measured cases on GaN and SiC, ten of this method's conduction edges were within about 0.8 eV, as often high as low. MgO's was about 3 eV too low, and that of an oxide of Al and Ti 1.5 eV too high. So a change in the barrier for electrons between insulators was no better than predicting none.", "caveats": ["By our own rule, a cell is partly crystallised if its cations' strongest Bragg peak is over half a perfect crystal's. Glassy ones have 0.15 to 0.4 of it, and some lie between.", "The hybrid's gaps of these glasses can miss those of real films by about 2 eV either way. Silica's is 9.9 eV against a measured 8.9 (Afanas'ev and Stesmans, 2000), and MgO's barriers on GaN are 2.3 eV for holes and 0.1 for electrons, against a measured 1.2 and 2.8 (Supardan and colleagues, 2019)."], "percent_of_stacks_with_a_gap": 100.0, "channel_gap_ev": 3.154, "values": {"electron_barrier_ev": 1.074, "hole_barrier_ev": -0.368, "insulator_gap_ev": 3.861}, "standard_errors_of_sampling": {"electron_barrier_ev": 0.093, "hole_barrier_ev": 0.083, "insulator_gap_ev": 0.086}, "partly_crystallised_but_counted_with_the_rest": {"stacks": "1 of 10", "cells_of_the_glass": "0 of 6"}, "definitions": "The barrier for holes is the channel's valence edge less the insulator's, and that for electrons is the insulator's conduction edge less the channel's. By our own rule, the glass's valence edge passes over one filled level for every 20 anions, which in oxides usually puts it 0.2 to 0.7 eV under the highest, and with nitrogen can put it further. Its conduction edge passes over up to as many empty levels that are spread over fewer than ten atoms.", "run_times": ["r²SCAN and HSE06 on the channel's crystal in our DFT code (4 atoms): 11 s on 16 vCPUs (Intel Xeon).", "melt, quench and vibrations of the glass with PET-MAD, 6 runs (106 atoms): 1,883 to 1,983 s each on 4 vCPUs (AMD EPYC).", "r²SCAN relaxation of the glass in our DFT code, 6 runs (106 atoms): 200 to 492 s each on 16 vCPUs (AMD EPYC, Intel Xeon).", "levels of the glass in our DFT code, once with HSE06 and twice with dielectric-dependent PBE0, 6 runs (106 atoms): 253 to 581 s each on 16 vCPUs (AMD EPYC, Intel Xeon).", "melt and quench of the insulator on the channel with PET-MAD, 10 runs (291 atoms): 718 to 1,603 s each on 16 vCPUs (AMD EPYC, Intel Xeon).", "r²SCAN relaxation of the stack in our DFT code, 10 runs (381 atoms): 400 to 1,155 s each on 16 vCPUs (AMD EPYC, Intel Xeon)."]}